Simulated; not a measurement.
{"formula": "Na2Sn3I8", "space_group": "C2/m", "property": "relaxed structure and formation energy", "method": {"name": "r²SCAN+rVV10", "program": "our DFT code"}, "notes": ["The values with spin–orbit coupling rest on a further run, with no atom moved. All the others leave it out. In our tests on six compounds, our DFT code and VASP differed by 0.01 eV per atom on average in the coupling's effect on the formation energy.", "The hull is built from a list of measured and predicted phases of these elements, in the same method. Most of those were relaxed by a learned potential and then loosely by DFT, which in a few left the potential's cell as it was.", "A label such as Sn1 counts that element's sites, in the structure's order.", "The formation energy is relative to bcc Na, grey Sn and solid I₂.", "Our list of phases has no other structure of this formula, so none was compared.", "The gap of a halide in r²SCAN+rVV10 is typically 25 to 35% too narrow, by our tests.", "With spin–orbit coupling a gap in r²SCAN+rVV10 is usually too narrow, so it needn't be nearer the real one than the gap without."], "caution": "Some of these results are doubtful; see the notes after them.", "structure": {"cell": {"a": 14.576, "b": 9.041, "c": 7.831, "beta": 90.83}, "sites": [["Na", "4i", 0.2698, 0, 0.9818], ["Sn", "2a", 0, 0, 0], ["Sn", "4h", 0, 0.2531, 0.5], ["I", "4i", 0.1327, 0, 0.3252], ["I", "4i", 0.3762, 0, 0.639], ["I", "8j", 0.1281, 0.2418, 0.8322]], "relaxed_in": "r²SCAN+rVV10", "before_relaxation": {"source": "a calculated one from the Alexandria database", "space_group": "C2/m", "cell": {"a": 15.411, "b": 9.184, "c": 8.048, "beta": 96.49}, "sites": [["Na", "4i", 0.2791, 0, 0.9318], ["Sn", "2a", 0, 0, 0], ["Sn", "4h", 0, 0.2504, 0.5], ["I", "4i", 0.1211, 0, 0.3501], ["I", "4i", 0.3804, 0, 0.6147], ["I", "8j", 0.1244, 0.2385, 0.8523]]}}, "values": {"formation_energy_eV_per_atom": -0.785, "energy_above_hull_meV_per_atom": 29, "cohesive_energy_eV_per_atom": 2.65, "band_gap_eV": 2.43, "gap_is_direct": false, "least_direct_gap_eV": 2.45, "density_g_per_cm3": 4.56, "volume_Å3_per_atom": 39.69, "magnetic_order": "none", "formation_energy_with_spin_orbit_eV_per_atom": -0.767, "band_gap_with_spin_orbit_eV": 2.28, "least_direct_gap_with_spin_orbit_eV": 2.28, "dimensions_of_bonding": 3, "is_polar": false, "nearest_neighbours_Å": {"Sn–I": 3.08, "Na–I": 3.12}, "neighbours": {"Na": "6 I (3 at 3.12, 2 at 3.22 and 1 at 3.37 Å) [NaI₆ octahedron, angles 85 to 99°]", "Sn1": "6 I (4 at 3.17 and 2 at 3.18 Å) [SnI₆ octahedron]", "Sn2": "6 I (2 at 3.08, 2 at 3.18 and 2 at 3.31 Å) [SnI₆ octahedron, angles 87 to 94°]", "I1": "3 Sn (1 at 3.18 and 2 at 3.31 Å) and 1 Na at 3.37 Å", "I2": "2 Sn at 3.08 Å and 1 Na at 3.12 Å", "I3": "2 Na at 3.12 and 3.22 Å and 2 Sn at 3.17 and 3.18 Å"}, "shortest_distances_of_other_pairs_Å": {"Na–Sn": 3.94}, "lowest_mixture_of_other_formulas": [{"formula": "SnI2", "space_group": "P3m1", "share_of_atoms": 0.692, "formation_energy_eV_per_atom": -0.523, "structure_is_by_analogy": true}, {"formula": "NaI", "space_group": "Fm-3m", "share_of_atoms": 0.308, "formation_energy_eV_per_atom": -1.472, "structure_is_from": "the Materials Project"}], "energy_above_that_mixture_meV_per_atom": 29}, "notes_on_the_results": {"notes": ["DFT reaches this structure both by itself and after a learned potential has taken the relaxation's first steps. No distortion of lower symmetry was looked for, except any that an order of spins or orbitals brings, so the crystal may be unstable against one.", "The crystal's relaxation moved far from the starting structure.", "Through its 6 I, Na shares a face with 1 Sn, edges with 2 Na, and corners with 10 Sn. Through its 6 I, Sn1 shares faces with 2 Na, edges with 4 Sn, and corners with 4 Na. Through its 6 I, Sn2 shares edges with 4 Sn, and corners with 8 Na.", "No moments survive from a start with parallel spins.", "The band gap is indirect, from a point near k = (1, 0.27, 0) to the zone-boundary point k = (1, 0, 0). At their nearest, the two edges' k-points lie 0.19 Å⁻¹ apart. The least direct gap lies at the zone-boundary point k = (1, 0, 0). Here k is in the reciprocal axes of the conventional cell."], "on_the_method": {"known_error": "On compounds with a large volume per atom in our tests, it missed measured formation enthalpies by 0.06 eV per atom and volumes by 1.7% on average. Its competing phases and elements may have used any of our builds. Put on one zero, their energies agreed within 0.13 meV per atom in nine of ten, but about one magnetic run in fifty ended in another state."}}, "run_times": {"relaxation_and_ground_state": ["The learned potential PET-MAD, first guess at the structure, which DFT may not use (13 atoms): 12 s on 4 vCPUs (Intel Xeon).", "Our DFT code, r²SCAN+rVV10 single point, 2 runs (13 atoms, 24 k-points, spin-polarised): 8 to 9 s each on 16 vCPUs (Intel Xeon).", "Our DFT code, r²SCAN+rVV10 single point (13 atoms, 18 k-points): 8 s on 4 vCPUs (AMD EPYC).", "Our DFT code, r²SCAN+rVV10 relaxation, 4 runs (13 atoms): from 7 s (18 k-points, 2 steps) to 14 s (24 k-points, 8 steps) on 16 vCPUs, summing to 45 s.", "Our DFT code, r²SCAN+rVV10 single point with band energies, 2 runs (13 atoms, 24 k-points): 10 s (bands at 35 k-points) and 13 s (bands at 76 k-points) on 16 vCPUs (Intel Xeon).", "Our DFT code, r²SCAN+rVV10+SOC single point with band energies, 2 runs (13 atoms, 18 k-points): 17 s (bands at 11 k-points) and 28 s (with a search for the band edges over many further k-points) on 16 vCPUs (Intel Xeon).", "Together these used 36 vCPU-minutes."]}}